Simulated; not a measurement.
{"formula": "Ba2Pt3InSn4", "space_group": "P-4m2", "property": "plasma frequency and Fermi velocity", "method": {"name": "r²SCAN", "program": "The DFT code and BoltzTraP2 26.3.1", "known_error": "In our tests on 28 metals, its plasma frequencies missed the measured ones by 13% in the median and were mostly too high, most of all in the magnets Fe and FeSn, at 1.7 and 2.6 times the measured."}, "notes": ["BoltzTraP2 interpolated the bands from 216 irreducible k-points. The sums over the Fermi surface are at 300 K, without spin–orbit coupling. The plasma frequency is Drude's, unscreened. All electrons are taken to have one mean free path λ, which isn't calculated. Correlations that make electrons heavier are left out."], "values": {"plasma_frequency_eV": 4.45, "rms_fermi_velocity_1e5_m_per_s": 6.98, "resistivity_times_mean_free_path_1e-16_ohm_m2": 17.7, "lowest_plasma_frequency_eV": 3.22, "highest_plasma_frequency_eV": 4.95, "resistivity_times_mean_free_path_along_best_axis_1e-16_ohm_m2": 14.4, "resistivity_times_mean_free_path_along_worst_axis_1e-16_ohm_m2": 33.2}, "structure": {"cell": {"a": 4.763, "c": 11.148}, "sites": [["Ba", "2g", 0, 0.5, 0.2519], ["Pt", "1a", 0, 0, 0], ["Pt", "2g", 0, 0.5, 0.6165], ["In", "1b", 0.5, 0.5, 0], ["Sn", "1c", 0.5, 0.5, 0.5], ["Sn", "1d", 0, 0, 0.5], ["Sn", "2g", 0, 0.5, 0.8579]], "relaxed_in": "r²SCAN", "starting_structure": "a calculated one from the Alexandria database"}, "ground_state": {"method": "r²SCAN", "program": "dft", "energy_above_hull_meV_per_atom": 27, "magnetic_order": "none"}, "notes_on_the_results": {"notes": ["The plasma frequency is 4.95 eV in the ab plane and 3.22 along c, with a root mean square of 4.45. On their own k-mesh, these sums have 0.39 states per eV and atom at the Fermi level.", "The resistivity times λ is 14.4 × 10⁻¹⁶ Ω m² in the ab plane and 33.2 along c, with a harmonic mean of 17.7."]}, "run_times": {"this_property": ["r²SCAN single point with band energies (10 atoms, 192 k-points, bands at 40 k-points): 33 s on 4 vCPUs (AMD EPYC).", "r²SCAN single point with band energies, 4 runs (10 atoms, 192 k-points): from 17 s (bands at 92 k-points) to 40 s (bands at 320 k-points) on 16 vCPUs (AMD EPYC), summing to 1.7 min.", "BoltzTraP2, band interpolation and Boltzmann transport, 3 runs (10 atoms): from 3 s (5 bands, 40 irreducible k-points) to 5 s (6 bands, 216 irreducible k-points) on 4 vCPUs (Intel Xeon), summing to 12 s.", "Together these used 30 vCPU-minutes."]}}